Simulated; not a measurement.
{"formula": "C12H24Br2CaN6O7", "space_group": "C2", "property": "band gap", "method": {"name": "HSE06, without phonons or spin–orbit coupling, but for the values that name the coupling", "program": "dft"}, "notes": ["Coordinates of k are in the reciprocal axes of the conventional cell."], "values": {"band_gap_eV": 5.65, "gap_type": "indirect", "valence_top_at": "zone-boundary point k = (0.5, 0.5, 0)", "conduction_bottom_at": "Γ", "least_direct_gap_eV": 5.86, "least_direct_gap_at": "zone-boundary point k = (0.5, 0.5, 0)", "band_gap_with_spin_orbit_eV": 5.65}, "structure": {"cell": {"a": 20.806, "b": 5.025, "c": 10.994, "beta": 116.54}, "sites": [["Ca", "2a", 0, 0.0146, 0], ["C", "4c", 0.0744, 0.5194, 0.9181], ["C", "4c", 0.099, 0.39, 0.8201], ["C", "4c", 0.1791, 0.325, 0.8983], ["C", "4c", 0.2107, 0.2025, 0.8143], ["C", "4c", 0.2244, 0.9172, 0.6811], ["C", "4c", 0.2305, 0.7824, 0.2018], ["O", "2b", 0, 0.9662, 0.5], ["O", "4c", 0.0603, 0.7636, 0.9036], ["O", "4c", 0.0727, 0.3703, 0.008], ["O", "4c", 0.0903, 0.9436, 0.226], ["N", "4c", 0.0858, 0.5706, 0.7049], ["N", "4c", 0.1832, 0.9729, 0.7408], ["N", "4c", 0.2229, 0.5986, 0.2864], ["H", "4c", 0.0331, 0.0832, 0.4856], ["H", "4c", 0.0341, 0.6406, 0.6613], ["H", "4c", 0.0685, 0.2072, 0.7794], ["H", "4c", 0.0791, 0.7987, 0.2724], ["H", "4c", 0.0991, 0.0962, 0.2868], ["H", "4c", 0.0934, 0.4761, 0.6292], ["H", "4c", 0.1207, 0.7386, 0.7316], ["H", "4c", 0.1839, 0.1915, 0.9805], ["H", "4c", 0.1832, 0.5956, 0.316], ["H", "4c", 0.1934, 0.9454, 0.1607], ["H", "4c", 0.2083, 0.5067, 0.9456], ["H", "4c", 0.2173, 0.7507, 0.6142], ["Br", "4c", 0.0981, 0.4331, 0.4187]], "relaxed_in": "r²SCAN+rVV10", "starting_structure": "a measured one from the Crystallography Open Database"}, "ground_state": {"method": "r²SCAN+rVV10", "program": "dft", "energy_above_hull_meV_per_atom": 126, "band_gap_eV": 4.82, "magnetic_order": "none"}, "notes_on_the_results": {"notes": ["Spin–orbit coupling doesn't change the gap in r²SCAN on this structure, and so is taken not to change HSE06's."], "on_the_method": {"known_error": "In our tests on crystals other than halides to which it gave 4 to 6 eV, HSE06 missed 14 measured band gaps by 0.4 eV on average, nearly always too narrow, and 28 edges of absorption by as much, either way."}}, "run_times": {"this_property": ["HSE06 single point with band energies (52 atoms, 15 k-points, bands at 7 k-points): 73 s on 16 vCPUs (AMD EPYC).", "r²SCAN single point, 2 runs (52 atoms): 8 s (20 k-points) and 26 s (80 k-points) on 16 vCPUs (AMD EPYC).", "r²SCAN single point with band energies, 3 runs (52 atoms, 20 k-points): from 21 s (bands at 28 k-points) to 31 s (bands at 61 k-points) on 16 vCPUs (AMD EPYC), summing to 75 s.", "r²SCAN+SOC single point with band energies (52 atoms, 20 k-points, with a search for the band edges over many further k-points): 87 s on 16 vCPUs (AMD EPYC).", "Together these used 72 vCPU-minutes.", "Of these, the runs added for a study of the band edges with spin–orbit coupling (methods run: r²SCAN, r²SCAN+SOC) used 52 vCPU-minutes.", "A calculation may also rest on runs that weren't added for it."]}}